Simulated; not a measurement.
{"formula": "Cu2MnSnSe4", "space_group": "I-42m", "property": "vacancy", "of": {"defect": "Mn vacancy", "charge": 0}, "method": {"name": "r²SCAN supercell, relaxed in a fixed cell", "program": "dft", "known_error": "In 25 pure metals the vacancy's energy was 0.3 eV from the measured one on average and up to 1.1 eV off, and five vacancies other than O's in compounds with a gap were 0.2 to 1.1 eV too low; no alloy or metallic compound was checked, and of magnetic compounds only two oxides, whose O vacancies were 0.3 and 0.9 eV too high."}, "notes": ["It is in an antiferromagnetic supercell of 64 atoms that repeats every 11.5 Å.", "In the compound the chemical potential of Mn is at most its element's, and wherever it is lower, the vacancy costs less by as much.", "This functional tends to spread holes that may really be localised, with a distortion and a deep level, and no starting structure was made to localise a single one.", "Only the neutral defect was calculated, though in a crystal with a gap a charged one may cost less.", "The values leave out spin–orbit coupling.", "The remaining notes are on the crystal's structure and ground state.", "r²SCAN can choose the wrong magnetic order, or give one to a crystal that really has none."], "caution": "Some of these results are doubtful; see the notes after them.", "values": {"formation_energy_with_its_atom_put_in_its_element_eV": 1.91, "the_same_with_no_atom_moved_eV": 2.26, "element_as": "antiferromagnetic δ-Mn (space group Im-3m, lower in r²SCAN than its usual form)", "change_of_net_moment_muB": null}, "structure": {"cell": {"a": 5.764, "c": 11.408}, "sites": [["Cu", "4d", 0, 0.5, 0.25], ["Mn", "2a", 0, 0, 0], ["Sn", "2b", 0, 0, 0.5], ["Se", "8i", 0.2468, 0.2468, 0.1362]], "relaxed_in": "r²SCAN", "starting_structure": "a calculated one from the Materials Project"}, "ground_state": {"method": "r²SCAN", "program": "dft", "energy_above_hull_meV_per_atom": 12, "magnetic_order": "antiferromagnetic"}, "notes_on_the_results": {"notes": ["Relaxing moves the nearest atoms: 4 Se by 0.15 Å inwards.", "It has a net moment of 4.25 μB. This cell's electrons don't divide between the spins in whole numbers, as a lone defect's would, so its moment is unsure. The crystal's gap in r²SCAN is 0.16 eV, and the vacancy leaves 2.0 holes in the valence band or near it. Electrons or holes crowd the band of so small a cell, and an estimate of that, 0.15 eV, has been taken off the energy. Even so, the vacancy's energy can lie 0.5 eV from a lone one's.", "A learned potential (PET-OMat) gave DFT its first guess, and found no other low minimum by pushing the atoms around this vacancy. Three further starting structures for DFT had a new bond between two of the vacancy's anions, or one anion moved into the empty site. Those gave no clearly lower form.", "The remaining notes are on the crystal's structure and ground state.", "The ground state's band edges weren't searched for again with spin–orbit coupling, so its gap with that may be too wide.", "Calculated moments can open a gap as narrow as this crystal's in one that is really a metal, as r²SCAN's do in TaSe₂, though a real gap may also be wider."]}, "run_times": {"this_property": ["The learned potential PET-OMat, relaxations of a supercell with a vacancy (63 atoms, 1 defect position): 24 s on 16 vCPUs (Intel Xeon).", "r²SCAN relaxation in a fixed cell, 5 runs (6 k-points, spin-polarised): from 45 s (63 atoms, 4 steps) to 6.5 min (63 atoms, 13 steps) on 16 vCPUs, summing to 15 min.", "r²SCAN single point, 7 runs (spin-polarised): from 35 s (63 atoms, 6 k-points) to 6.0 min (63 atoms, 36 k-points) on 16 vCPUs, summing to 15 min.", "r²SCAN single point (16 atoms, 24 k-points, spin-polarised): 80 s on 4 vCPUs (Intel Xeon).", "Together these used 8.1 vCPU-hours.", "Its runs, timed or not, include those on the perfect crystal, but not any shared ones behind its element's energy."]}}